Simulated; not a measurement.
{"formula": "Ba6BiSb2At3", "space_group": "C2/m", "property": "Bader charges", "method": {"name": "r²SCAN+rVV10, with Bader's analysis of the density", "program": "our DFT code", "known_error": "In our tests on over 100 crystals, our DFT code's and VASP's mean charges of an element differed by 0.01 e in the median, and by about 0.3 e at most, in perchlorates, where our DFT code's match a calculation with all the electrons."}, "notes": ["A Bader charge is not an oxidation state: in a salt it's usually smaller, and in an alloy it also counts how the atoms share the space.", "Our own script averages the atoms' charges, and gives any maximum of the density on a bond between two like atoms of a non-metal or metalloid to those atoms.", "The values leave out spin–orbit coupling.", "The remaining notes are on the crystal's structure and ground state.", "Nearly all the compounds of At from which the hull is built are copies of like elements' compounds, so a missing competing phase is likelier than usual.", "Spin–orbit coupling, left out unless a result names it, is strong in At. In our r²SCAN tests it raised four astatides' formation energies by 0.2 eV per At atom, lowered KAtF₄'s by as much, and narrowed the astatides' gaps by up to 0.9 eV.", "The ground state's two gaps alone don't show whether spin–orbit coupling has inverted the bands.", "Without spin–orbit coupling, the gap in r²SCAN+rVV10 of a compound of Pb, Bi or Po can be far wider than the real one, as it is in PbTe and Bi₂Te₃.", "With spin–orbit coupling a gap in r²SCAN+rVV10 is usually too narrow, unless the bands are inverted, so it needn't be nearer the real one than the gap without."], "structure": {"cell": {"a": 22.251, "b": 5.093, "c": 10.214, "beta": 103.51}, "sites": [["Ba", "4i", 0.1598, 0, 0.1053], ["Ba", "4i", 0.1749, 0, 0.5631], ["Ba", "4i", 0.4914, 0, 0.7672], ["Bi", "2a", 0, 0, 0], ["Sb", "4i", 0.3331, 0, 0.6659], ["At", "2c", 0, 0, 0.5], ["At", "4i", 0.3336, 0, 0.1667]], "relaxed_in": "r²SCAN+rVV10", "starting_structure": "a guess, made by putting other elements into another crystal's structure, with its cell estimated from like compounds, by learned potentials and a fit to DFT's volumes"}, "values": {"mean_charges_e": {"Ba": 1.33, "Bi": -1.81, "Sb": -1.86, "At": -0.82}, "mean_basin_volumes_Å3": {"Ba": 31.8, "Bi": 62.4, "Sb": 60.6, "At": 62.7}}, "ground_state": {"method": "r²SCAN+rVV10", "program": "our DFT code", "energy_above_hull_meV_per_atom": 0, "magnetic_order": "none"}, "run_times": {"this_property": ["Our DFT code, r²SCAN+rVV10 single point with Bader charges (12 atoms, 80 k-points): 29 s on 16 vCPUs (Intel Xeon)."]}}